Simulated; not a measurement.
{"subject": "Diffusion of one Pt adatom on Ta(110) under 1.5% of biaxial tension", "series": ["Adatoms on Ta(110) under 1.5% of biaxial tension, in which the adatom changes", "Pt adatoms on Ta(110), under strain, in which the biaxial strain changes"], "substrate": "The cell has Ta₆₄ and one adatom, in 11.58 × 11.58 Å at 109°, and is 22.5 Å high. It was cut from the bcc crystal (a = 3.294 Å in r²SCAN+rVV10), with close-packed rows along x, and its lowest 32 atoms are held. The clean slab was relaxed in each semilocal method, also from one random shake, which found nothing lower by over 0.02 eV. No other reconstruction was tried, whatever the real face does.", "method": {"r²SCAN+rVV10": "Plane-wave PAW in the DFT code, with a cutoff of 570 eV (the middle of a smooth one), 3 × 3 k-points centred on Γ, Gaussian smearing of 0.15 eV extrapolated to zero, and a dipole correction. Sites and saddles were run without spin, unless a test of each found a lower magnetic state. Each site and saddle is converged to 0.03 eV/Å on DFT's own forces, and each saddle's DFT curvature along its path is negative or nearly zero, unless a doubt says otherwise. Forces had an SCF tolerance of 1e-6 eV an atom, which is looser than the default. Each energy had the default, and the program's search for lower electronic states.", "PBEsol": "Converged in the same way at its own lattice constant (-0.4%), with a cutoff of 420 eV. Its points began at r²SCAN+rVV10's, and it had no search of its own for other sites or paths.", "RPBE": "Converged in the same way at its own lattice constant (+1.4%), with a cutoff of 420 eV. Its points began at r²SCAN+rVV10's, and it had no search of its own for other sites or paths.", "search": "The learned potential PET-MAD-S v1.6.0 and then PET-OMAD-S v1.0.0, corrected to this case's 10 r²SCAN+rVV10 points, proposed the structures. From 6 unlike places it found 1 site and traced 2 paths between sites, and 1 exchange with one surface atom, of which DFT followed the lowest if it came within about 0.6 eV of the hops. Every energy here is DFT's, but which sites a saddle joins, and the stability of each point in other directions, rest on that corrected potential. An exchange that DFT didn't follow can still end far below the adatom's lowest site.", "left_out": "The energies have no zero-point or thermal part, and no spin–orbit coupling. The cell is neutral, and the surface has no defects but those named."}, "known_errors": ["No measurement on a strained, capped, alloyed or partly covered metal was compared. Against 87 measured barriers on flat faces, mostly of metals, r²SCAN+rVV10's median error is 26% (0.08 eV), more often too high than too low, which misses our mark of 20%. Between cases that share an adatom or a substrate and differ by over 0.1 eV, it has the right order in 169 of 186 pairs, with a mean error of 47% of the mean difference. The measurements have errors too, and those of different laboratories sometimes differ severalfold. On the 67 that all three have, the median errors are 25% in r²SCAN+rVV10, 26% in PBEsol and 19% in RPBE.", "Against 26 measured adsorption energies of metal atoms, nearly all on metals, r²SCAN+rVV10's median error is 26% (0.53 eV; always guessing the measured median gives 15%), and it binds too strongly in 21. That misses our mark of 10%.", "A harder search from other starts, begun on another potential, was made for 24 random cases of this sort. It changed none of 31 barriers by over 0.03 eV, and 2 more had a value in only one of the searches. Rearranged structures are only met by chance, and it met one over 0.1 eV below the usual search's lowest in 1 of those cases. In one its lowest site was 1.6 eV (20%) higher.", "In 15 random cases on flat metals, two more layers with a finer k-mesh and more vacuum changed barriers by a mean of 0.01 eV (2% of their mean size) and at most 0.03 eV, and adsorption energies by a mean of 0.04 eV (1% or less of their mean size) and at most 0.14 eV. In 1 case the larger cell gave no barrier. In one more the two cells' lowest sites were unlike structures, 2.8 eV apart.", "In 11 random cases on flat metals, a wider cell changed barriers by a mean of 0.01 eV (3% of their mean size) and at most 0.07 eV, and adsorption energies by a mean of 0.04 eV (1% of their mean size) and at most 0.11 eV. In one more the two cells' lowest sites were unlike structures, 1.1 eV apart."], "meanings": "An adsorption energy is from the clean slab and the free atom, and is negative where the atom binds. A barrier for hopping is the highest saddle on the lowest route that was found from the adatom's lowest site to a copy of it, less that site's energy. A structure counts as rearranged, and not as a site, if an atom of the slab has left its place, or if the adatom lies over 2 Å below where it would touch the slab from above (by covalent radii).", "energies_eV": {"barrier for hopping, in the easiest direction": {"r²SCAN+rVV10": 0.685, "PBEsol": 0.695, "RPBE": 0.622}, "adsorption energy": {"r²SCAN+rVV10": -7.594, "PBEsol": -7.718, "RPBE": -6.544}}, "agreement_between_methods": ["The barrier for hopping spans 0.073 eV among these 3 methods, or 11% of their mean size.", "The adsorption energy spans 1.174 eV among these 3 methods, or 16% of their mean size.", "They agree on the sign of each energy that more than one of them gives."], "rates_per_second": {"about": "At 25, 100, 250 and 400 °C, for crossing one copy of that saddle from the site that its barrier counts from, by transition-state theory with no tunnelling or recrossing. Every method takes r²SCAN+rVV10's prefactors, which treat the adatom alone, on a held slab, as a quantum harmonic oscillator. The prefactors haven't been checked against measurements, and an error of 0.1 eV in a barrier changes a rate 49-fold at 25 °C and 5.6-fold at 400 °C.", "hopping, in the easiest direction": {"prefactor": "1.0e12, 1.0e12, 1.0e12, 1.0e12 (from vibrations of 1.1, 2.9 and 4.4 THz at the site, and 2.9 and 4.5 THz across the saddle)", "r²SCAN+rVV10": "2.7e0, 5.7e2, 2.6e5, 7.6e6", "PBEsol": "1.8e0, 4.2e2, 2.1e5, 6.4e6", "RPBE": "3.1e1, 4.1e3, 1.0e6, 2.3e7", "fastest_over_slowest": "17, 9.7, 5, 3.5"}}, "routes_in_r²SCAN+rVV10": {"barrier for hopping, in the easiest direction": "Routes of this height span the whole plane. On the corrected potential one of them has 1 move, of 2.9 Å, and advances by (-1.0, 2.7) Å."}, "sites_and_saddles_in_r²SCAN+rVV10": {"lowest site": {"place": "a long bridge (the lattice's own site)", "nearest_neighbours_A": "2 Ta at 2.53, 2 Ta at 2.88", "height_over_the_clean_slab's_outermost_atom_A": 1.81, "most_displaced_atom_of_the_slab": "Ta, by 0.11 Å", "adatom's_Bader_charge_e": -1.08, "adatom's_Hirshfeld_moment_muB": 0.0, "change_in_the_work_function_eV": -0.15, "atoms_around_the_adatom_A": "Pt 0.00 0.00 0.00; Ta -1.03 -1.46 -1.80; Ta 1.03 1.46 -1.80; Ta -1.87 1.33 -1.74; Ta 1.88 -1.33 -1.74; Ta 0.00 0.00 -3.99"}, "saddle of the hop": {"energy_over_the_lowest_site_eV": 0.685, "place": "a short bridge", "nearest_neighbours_A": "2 Ta at 2.48", "height_over_the_clean_slab's_outermost_atom_A": 1.9, "most_displaced_atom_of_the_slab": "Ta, by 0.14 Å", "adatom's_Bader_charge_e": -1.03, "adatom's_Hirshfeld_moment_muB": 0.0, "change_in_the_work_function_eV": -0.16, "adatom's_rough_share_of_the_motion_along_the_path": 0.96, "atoms_around_the_adatom_A": "Pt 0.00 0.00 0.00; Ta -0.53 1.48 -1.91; Ta 0.53 -1.48 -1.92; Ta 2.35 1.31 -1.79; Ta -2.35 -1.31 -1.79; Ta -3.42 1.38 -1.88; Ta 3.42 -1.38 -1.88"}}, "clean_surface": {"work_function_eV": {"r²SCAN+rVV10": 4.93, "PBEsol": 4.83, "RPBE": 4.6}, "top_layer's_d_band_centre_from_the_Fermi_level_eV": {"r²SCAN+rVV10": {"Ta": 1.22}}}, "free_atom": {"moment_muB": {"r²SCAN+rVV10": 2.0, "PBEsol": 2.0, "RPBE": 2.0}, "has_fractional_occupations_in": ["PBEsol"]}, "run_times": ["r²SCAN+rVV10 relaxation of a bulk metal in the DFT code (1 atoms): 12 s on 8 vCPUs (AMD EPYC).", "r²SCAN+rVV10 relaxation of a clean slab (64 atoms): 975 s on 16 vCPUs (AMD EPYC).", "search for sites and paths on the learned potential PET-MAD-S v1.6.0 (65 atoms): 114 s on 8 vCPUs (AMD EPYC).", "r²SCAN+rVV10 single points that steer the search in the DFT code, 3 runs (65 atoms): 15 to 32 s each on one H100.", "search for sites and paths on the learned potential PET-OMAD-S v1.0.0, corrected to the DFT points so far, 2 runs (65 atoms): 134 to 160 s each on 8 vCPUs (AMD EPYC).", "r²SCAN+rVV10 points that settle a minimum, and its search for lower states, in the DFT code (65 atoms): 88 s on one H100.", "r²SCAN+rVV10 points that settle a saddle, and its search for lower states, in the DFT code (65 atoms): 104 s on one H100.", "r²SCAN+rVV10 single point of a clean slab, with the search for lower states, in the DFT code (64 atoms): 1,730 s on 16 vCPUs (AMD EPYC).", "r²SCAN+rVV10 states of a free atom in the DFT code (1 atoms): 323 s on 8 vCPUs (AMD EPYC).", "r²SCAN+rVV10 single points for the adatom's vibrations in the DFT code, 2 runs (65 atoms): 34 to 40 s each on one H100.", "PBEsol relaxation of a bulk metal in the DFT code (1 atoms): 8 s on 8 vCPUs (AMD EPYC).", "PBEsol relaxation of a clean slab, 2 runs (64 atoms): 60 to 482 s each on 16 vCPUs (AMD EPYC, AMD EPYC 9755).", "PBEsol single point of a clean slab, with the search for lower states, in the DFT code (64 atoms): 620 s on 16 vCPUs (Intel Xeon).", "PBEsol states of a free atom in the DFT code (1 atoms): 16 s on 8 vCPUs (AMD EPYC).", "PBEsol points that settle a minimum, and its search for lower states, in the DFT code (65 atoms): 38 s on one H100.", "PBEsol points that settle a saddle, and its search for lower states, in the DFT code (65 atoms): 48 s on one H100.", "RPBE relaxation of a bulk metal in the DFT code (1 atoms): 9 s on 8 vCPUs (AMD EPYC).", "RPBE relaxation of a clean slab, 2 runs (64 atoms): 84 to 898 s each on 16 vCPUs (Intel Xeon, Intel Xeon 6975P-C).", "RPBE single point of a clean slab, with the search for lower states, in the DFT code (64 atoms): 515 s on 16 vCPUs (AMD EPYC).", "RPBE states of a free atom in the DFT code (1 atoms): 24 s on 8 vCPUs (AMD EPYC).", "RPBE points that settle a minimum, and its search for lower states, in the DFT code (65 atoms): 53 s on one H100.", "RPBE points that settle a saddle, and its search for lower states, in the DFT code (65 atoms): 59 s on one H100."]}